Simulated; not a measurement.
{"formula": "SrGeO3", "space_group": "Pm-3m", "property": "the elastic constants, and the bulk, shear and Young's moduli, in a hybrid", "method": {"name": "small strains in a hybrid, starting from the crystal as relaxed in r²SCAN0", "program": "dft", "run_in": "r²SCAN0", "as_run": ["The DFT code strained the relaxed crystal in r²SCAN0. Its stresses are corrected for a coarse k-mesh by runs of r²SCAN."], "in_general": "The crystal is strained slightly along each independent direction, in the hybrid that relaxed it and its own magnetic order. Each cell's atoms are relaxed on a coarse k-mesh, and r²SCAN's change of stress on a fine one corrects for that, except in a magnetic or correlated insulator, or where a strain nearly closes r²SCAN's gap. The moduli are Hill's means at 0 K. The DFT code relaxes the crystal and each strained cell's atoms, and gives the stresses. Our own scripts combine them and fit the constants."}, "notes": ["The DFT code strained the relaxed crystal in r²SCAN0. Its stresses are corrected for a coarse k-mesh by runs of r²SCAN."], "values": {"bulk_modulus_in_GPa": 215, "shear_modulus_in_GPa": 148, "Young's_modulus_in_GPa": 362}, "structure": {"cell": {"a": 3.772}, "sites": [["Sr", "1a", 0, 0, 0], ["Ge", "1b", 0.5, 0.5, 0.5], ["O", "3c", 0, 0.5, 0.5]], "relaxed_in": "r²SCAN0", "starting_structure": "a measured one from the Crystallography Open Database"}, "notes_on_the_results": {"notes": ["Elastic constants in GPa (atoms relaxed under strains of about 1%): C₁₁ = 366, C₁₂ = 139, C₄₄ = 178.", "A polycrystal, by Hill's mean: bulk modulus 215 GPa, shear modulus 148 GPa, Young's modulus 362 GPa, Poisson's ratio 0.22.", "Held at the hybrid's lattice and not its own, and with its atoms relaxed, r²SCAN gives a bulk modulus of 217 GPa and a shear modulus of 147 GPa."]}, "run_times": {"this_calculation": ["r²SCAN relaxation in a fixed cell for the elastic constants, 3 runs (5 atoms, 500 k-points, 1 step): 5 to 7 s each on 4 vCPUs (AMD EPYC), summing to 18 s.", "r²SCAN0 relaxation in a fixed cell for the elastic constants, 2 runs (5 atoms, 5×5×5 k-mesh, 1 step): 4 to 5 s each on 16 vCPUs (AMD EPYC).", "r²SCAN single point for the elastic constants, 4 runs (5 atoms): from 5 s (5×5×5 k-mesh) to 6 s (500 k-points) on 4 vCPUs (AMD EPYC), summing to 22 s.", "Together these used 5.1 vCPU-minutes."]}}